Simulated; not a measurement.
{"formula": "Na2C6O6S2Cl4·2H2O", "space_group": "P2_1/c", "property": "electric field gradients and quadrupole couplings", "method": {"name": "r²SCAN+rVV10", "program": "dft", "known_error": "In our tests on 74 crystals, 83 quadrupole couplings of various elements lay typically 10% from the measured ones, and within 25% four times in five, though small ones can be far off."}, "notes": ["The gradients are for atoms at rest. Vzz is the tensor's principal value of largest size. A coupling is the size of eQVzz/h, for the isotope's tabulated quadrupole moment Q (Stone, IAEA, INDC(NDS)-0833, 2021). A site's number counts its element's sites in the structure's order.", "Our tests had no ²H. Where water or a CH₃, NH₃ or NH₄ group turns, a measured coupling is an average, and can be far smaller.", "The remaining notes are on the crystal's structure and ground state.", "The gap in r²SCAN+rVV10 is typically 20 to 30% too narrow, by our tests."], "caution": "Some of these results are doubtful; see the notes after them.", "structure": {"cell": {"a": 11.457, "b": 5.545, "c": 10.62, "beta": 91.78}, "sites": [["Na", "4e", 0.123, 0.0253, 0.2009], ["H", "4e", 0.107, 0.1344, 0.889], ["H", "4e", 0.1119, 0.5037, 0.2623], ["C", "4e", 0.3761, 0.5086, 0.0122], ["C", "4e", 0.429, 0.1637, 0.4363], ["C", "4e", 0.4491, 0.6754, 0.0745], ["O", "4e", 0.0667, 0.1146, 0.8076], ["O", "4e", 0.1815, 0.2375, 0.5364], ["O", "4e", 0.1802, 0.6141, 0.8978], ["O", "4e", 0.1861, 0.6599, 0.1261], ["S", "4e", 0.2171, 0.5132, 0.0187], ["Cl", "4e", 0.3464, 0.1343, 0.8484], ["Cl", "4e", 0.3968, 0.5949, 0.6652]], "relaxed_in": "r²SCAN+rVV10", "starting_structure": "a measured one from the Crystallography Open Database"}, "values": {"sites": {"Na": {"Vzz_1e21_V_per_m2": 0.56, "asymmetry": 0.38, "isotope": "23Na", "quadrupole_coupling_size_MHz": 1.41, "highest_NQR_line_MHz": 0.72}, "H1": {"Vzz_1e21_V_per_m2": 3.76, "asymmetry": 0.1, "isotope": "2H", "quadrupole_coupling_size_MHz": 0.26, "highest_NQR_line_MHz": 0.202}, "H2": {"Vzz_1e21_V_per_m2": 3.83, "asymmetry": 0.1, "isotope": "2H", "quadrupole_coupling_size_MHz": 0.265, "highest_NQR_line_MHz": 0.205}, "C1": {"Vzz_1e21_V_per_m2": -1.09, "asymmetry": 0.68}, "C2": {"Vzz_1e21_V_per_m2": 2.45, "asymmetry": 0.93}, "C3": {"Vzz_1e21_V_per_m2": -2.29, "asymmetry": 0.96}, "O1": {"Vzz_1e21_V_per_m2": -13.8, "asymmetry": 0.86, "isotope": "17O", "quadrupole_coupling_size_MHz": 8.56, "highest_NQR_line_MHz": 2.32}, "O2": {"Vzz_1e21_V_per_m2": 12.6, "asymmetry": 0.22, "isotope": "17O", "quadrupole_coupling_size_MHz": 7.8, "highest_NQR_line_MHz": 2.32}, "O3": {"Vzz_1e21_V_per_m2": 11.9, "asymmetry": 0.15, "isotope": "17O", "quadrupole_coupling_size_MHz": 7.39, "highest_NQR_line_MHz": 2.21}, "O4": {"Vzz_1e21_V_per_m2": 12.4, "asymmetry": 0.15, "isotope": "17O", "quadrupole_coupling_size_MHz": 7.7, "highest_NQR_line_MHz": 2.3}, "S": {"Vzz_1e21_V_per_m2": 1.83, "asymmetry": 0.58, "isotope": "33S", "quadrupole_coupling_size_MHz": 3.08, "highest_NQR_line_MHz": 1.62}, "Cl1": {"Vzz_1e21_V_per_m2": 37.7, "asymmetry": 0.25, "Vzz_axis": "towards a neighbouring C", "isotope": "35Cl", "quadrupole_coupling_size_MHz": 74.6, "highest_NQR_line_MHz": 37.7}, "Cl2": {"Vzz_1e21_V_per_m2": 38.3, "asymmetry": 0.23, "Vzz_axis": "towards a neighbouring C", "isotope": "35Cl", "quadrupole_coupling_size_MHz": 75.7, "highest_NQR_line_MHz": 38.2}}}, "ground_state": {"method": "r²SCAN+rVV10", "program": "dft", "energy_above_hull_meV_per_atom": 229, "magnetic_order": "none"}, "notes_on_the_results": {"notes": ["By Löwdin's projections, Cl1's p orbital along the axis of Vzz holds 1.24 electrons, and the two across it 1.92 each on average; Cl2's p orbital along the axis of Vzz holds 1.24 electrons, and the two across it 1.92 each on average. These counts move charge from anions to cations, so they compare only between sites with like neighbours, and to about 0.03 electron. In our tests such counts followed large changes of a gradient, but not always those of about 10%.", "Where the asymmetry is near 1, Vzz's sign and axis say little."]}, "run_times": {"this_property": ["r²SCAN+rVV10 single point with electric field gradients (52 atoms, 72 k-points): 21 s on 16 vCPUs (AMD EPYC).", "r²SCAN+rVV10 single point (52 atoms, 72 k-points): 37 s on 16 vCPUs (AMD EPYC).", "Together these used 15 vCPU-minutes."]}}